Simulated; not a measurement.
{"formula": "CaGe2VO7", "space_group": "C2", "property": "orbital make-up of the electronic states", "method": {"name": "r²SCAN+U (U = 1 eV on V), with Löwdin's projections of the states", "program": "our DFT code", "known_error": "In our tests on eleven compounds of Cr to Ni, VASP's U, which acts on other orbitals than our DFT code's, gave the d states 1 to 9 points more of the valence edge, in one made the lowest empty state another band's, and moved the d states' centre up by up to 0.4 eV and the anion's p down by up to 0.6 in the five where those were compared, while another choice of orbitals often changes a share by 10 to 60% of itself."}, "notes": ["Our DFT code projects the states on free atoms' orbitals, made orthogonal by Löwdin's method, and our own script averages over energy, so counts and shares are approximate.", "A shell's centre is the mean energy of the middle 80% of its filled states, over all its element's atoms, and its marks are the means around their 10% and 90% points. Its count includes its share of the bonds, so a formally empty shell has one too.", "What a shell has below the lowest energy that is counted, as in the 2s bands of N, O and F, is left out, so its count can be short.", "Energies are from the valence-band top, and states are counted down to −12 eV, or −17 for Ge 4s. A shell may have gaps between its marks, so its centre is a mean and needn't be a level. Weight in a distant band can pull a mark far out, and the centre too.", "The U lowers the filled states of the shell that it acts on and raises the empty ones, so these figures depend on its size.", "The shares of the highest filled and the lowest empty state are means over any states that are degenerate with them. Those within 0.3 eV can differ, since a flatter band nearby can outweigh that state.", "The rest of the states lies in shells that aren't named, such as most elements' outer s, or in no orbital, as between the atoms. Most metals' empty p shells aren't projected on, so their neighbours' counts and shares take in part of that weight.", "The empty d shell of Ca is projected on for the shares, and not for the counts.", "The d shell of Ca is wide enough to take in part of the neighbours' states, so its weight in the filled states can be too high.", "The remaining notes are on the crystal's structure and ground state.", "r²SCAN+U can choose the wrong magnetic order, or give one to a crystal that really has none.", "A U can give moments to a compound with one d electron that really has none, as it does the metal SrVO₃, and VO₂, whose ions really pair."], "caution": "The crystal's structure or ground state is in some doubt; see the notes after the results.", "values": {"filled_shells": {"Ge 4s": {"electrons_per_atom": 0.5, "centre_eV": -8.15, "lower_mark_eV": -9.0, "upper_mark_eV": -6.1}, "Ge 4p": {"electrons_per_atom": 0.9, "centre_eV": -5.06, "lower_mark_eV": -6.3, "upper_mark_eV": -3.0}, "V 3d": {"electrons_per_atom": 2.9, "centre_eV": -3.32, "lower_mark_eV": -6.1, "upper_mark_eV": -0.1}, "O 2p": {"electrons_per_atom": 5.0, "centre_eV": -3.34, "lower_mark_eV": -6.4, "upper_mark_eV": -1.5}}, "shares_within_0.3_eV_of_the_valence_band_top_percent": {"V 3d": 62, "O 2p": 32, "Ge 4p": 2, "Ge 4s": 1, "the rest": 3}, "shares_within_0.3_eV_of_the_conduction_band_bottom_percent": {"V 3d": 76, "O 2p": 19, "Ge 4p": 1, "Ge 4s": 1, "Ca 3d": 1, "the rest": 2}, "shares_of_the_highest_filled_state_percent": {"V 3d": 61, "O 2p": 35, "Ge 4p": 2, "the rest": 2}, "shares_of_the_lowest_empty_state_percent": {"V 3d": 79, "O 2p": 14, "Ge 4p": 3, "the rest": 3}, "other_spins_edge_below_the_valence_band_top_eV": 1.15, "other_spins_edge_above_the_conduction_band_bottom_eV": 0.81, "top_and_bottom_have_opposite_spins": false}, "structure": {"cell": {"a": 6.785, "b": 8.43, "c": 4.732, "beta": 99.27}, "sites": [["Ca", "2a", 0, 0, 0], ["Ge", "4c", 0.2238, 0.274, 0.4265], ["V", "2a", 0, 0.5997, 0], ["O", "2b", 0, 0.1833, 0.5], ["O", "4c", 0.1105, 0.7839, 0.257], ["O", "4c", 0.177, 0.4488, 0.2334], ["O", "4c", 0.2104, 0.6221, 0.7995]], "relaxed_in": "r²SCAN+U (U = 1 eV on V)", "starting_structure": "a calculated one from the Alexandria database"}, "ground_state": {"method": "r²SCAN+U", "program": "our DFT code", "energy_above_hull_meV_per_atom": 63, "magnetic_order": "ferromagnetic"}, "notes_on_the_results": {"notes": ["The remaining notes are on the crystal's structure and ground state.", "The electrons with a U may settle in several states, and this is the lowest that a search found in this cell."]}, "run_times": {"this_property": ["Our DFT code, r²SCAN+U single point with density of states, 2 runs (11 atoms, 150 k-points, 1,452-point k-mesh for the density of states, spin-polarised): 75 to 77 s each on 16 vCPUs (AMD EPYC).", "Of these, the runs added for the analysis of the shells (methods run: r²SCAN+U) used 21 vCPU-minutes.", "Of these, the runs added for the analysis of the band edges (methods run: r²SCAN+U) used 20 vCPU-minutes.", "A calculation may also rest on runs that weren't added for it."]}}